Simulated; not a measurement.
{"material": "rutile TiO₂ with 1 Ca for Ti and 2 F for O in 8 formula units, in the lowest arrangement found, stress-free", "wanted": "its permittivity, soft modes and gap, as a capacitor's dielectric", "series": ["rutile TiO₂ with 1 Ca for Ti in 8 formula units, made neutral, in the lowest arrangement found, stress-free: what makes it neutral changes", "rutile TiO₂ with 1 M for Ti and 2 F for O in 8 formula units, in the lowest arrangement found, stress-free: M changes", "rutile TiO₂ with n times 1 Ca for Ti and 2 F for O, in the lowest arrangement found, stress-free: the share changes"], "method": "Plane-wave PAW DFT in VASP 6.6.1 (a patched build, r10 and r13), at 0 K and without spin, in a neutral periodic cell, Ti₇CaO₁₄F₂. It has a cutoff of 600 eV, mostly the GW potentials, a correction for Pulay stress, and 16 k-points, moved a quarter of a step off Γ. The learned potential PET-MAD relaxed all 29 distinct arrangements of the added and missing atoms. It then searched for distortions from 203 shaken starts, and PBEsol relaxed its lowest 6 minima and went on from the lowest. The arrangements had two searches, of which the second and longer favoured symmetric ones, and replaced the first only if PBEsol put it 3 meV per formula unit lower. Each functional relaxed the atoms and the lattice itself, and went on downhill wherever a vibration at Γ was unstable, alone or with a strain, whose stiffness was taken from the learned potential. So only distortions with this cell's period were tried. Force constants are by central differences: along all 69 directions in PBEsol, and along the soft and polar ones (13 in r²SCAN+rVV10 and 14 in the LDA) in the others, with PBEsol's between the rest. Optical permittivities and Born charges are by perturbation theory, which VASP doesn't have for meta-GGAs. So each permittivity that is labelled r²SCAN+rVV10 has that functional's structure and forces, but PBEsol's optical part and Born charges on that structure. For fields of 1 MV/cm, the atoms are relaxed at fixed strain under the field's forces on their zero-field Born charges, with the symmetry that the field leaves. Gaps are on a finer mesh through Γ. A hybrid's is for the r²SCAN+rVV10 structure, as PBEsol's gap there plus the hybrid's change from it on a coarse mesh. The dielectric-dependent hybrid is PBE0 with its share of exact exchange set to 1 over PBEsol's mean optical permittivity there.", "definitions": "Permittivities are relative and at fixed strain, for one domain with classical ions at 0 K, and have no part from moving walls, hopping defects or carriers. a, b and c are the conventional axes of the ideal rutile structure, as this cell deforms them. Where it shears them, values along a, b and c are along the three perpendicular directions that lie nearest to them. A mean is a third of the trace. A numerical range is for every force constant being 0.1 eV/Å² stiffer or softer, and a permittivity is given as over a value where a direction that carries a dipole is too flat to resolve. The permittivity between two fields is the change in electric displacement over the change in field, each applied to the relaxed cell. An axis's soft mode is the lowest transverse vibration that gives at least a tenth of the ions' permittivity along it, or else the one that gives most. Where several give about a tenth, a slight change in the forces can change which that is. A negative frequency is an imaginary one. A polar distortion is one that allows a polarisation which the ions on their ideal sites wouldn't, and may be only a dopant's off-centring. Shifts are from the nearest ideal sites, less the anions' mean shift. Their polarisation has no part from the electrons, and includes that of the atoms that move around a dopant or vacancy, which isn't ferroelectricity. Space groups hold within 0.012 Å, and coordinations are Hoppe's effective ones. A cell's framework is the bonds of the cations on Ti's sites, up to 1.3 times each one's mean length. The cell counts as its phase while it keeps most of the ideal framework's bonds, gains few others, and keeps roughly its shape, so it may be tilted, distorted, or rebuilt around a dopant.", "known_errors": ["Against measurements, where the first method is judged by marks that were set beforehand. In these checks alone, a cell with any polar distortion counts as having a 1/ε of 0, since none of the measured crystals is ferroelectric.", "1/ε of rutile, anatase, SnO₂ and GeO₂ at room temperature, in r²SCAN+rVV10, PBEsol and the LDA: 7 values are off by a mean 27%, 31% and 21%, or with signs −23%, −31% and −19% (mark 20%). That misses.", "1/ε of rutile, titanates and BaZrO₃ under 50 K, in r²SCAN+rVV10, PBEsol and the LDA: 6 values are off by a mean 32%, 49% and 31%, or with signs −27%, −49% and −2.7% (mark 20%). That misses.", "1/ε between undoped oxides or their axes, in r²SCAN+rVV10, PBEsol and the LDA: 20 changes are off by 23%, 24% and 26% of their mean size (mark 50%); the sign is right in 20, 20 and 20 of 20 (mark 80%). That passes. Scored again afterwards, with each polar cell's own permittivity: 20 changes are off by 24%, 26% and 26% of their mean size; the sign is right in 20, 19 and 20 of 20.", "1/ε with doping or alloying, in rutile, perovskites and MgO, where Al in rutile has only a sign, in r²SCAN+rVV10, PBEsol and the LDA: 7 changes are off by 132%, 122% and 136% of their mean size (mark 50%); the sign is right in 8, 5 and 7 of 10 (mark 80%). That misses. Scored again afterwards, with each polar cell's own permittivity: 7 changes are off by 62%, 72% and 63% of their mean size; the sign is right in 8, 6 and 7 of 10.", "SrTiO₃'s permittivity between ±1 MV/cm at room temperature, from a fit that is probably extrapolated, and which of two directions in rutile a field lowers more, in r²SCAN+rVV10, PBEsol and the LDA: 1 value is off by 39%, 54% and 17%, or with signs 39%, 54% and 17% (mark 30%); the sign is right in 1, 1 and 1 of 1 (mark 100%). That misses.", "Undoped oxides' soft modes at room temperature, in r²SCAN+rVV10, PBEsol and the LDA: 11 values are off by a mean 17%, 27% and 15%, or with signs −14%, −27% and −9% (mark 15%). That misses.", "Undoped oxides' lattice constants at room temperature, in r²SCAN+rVV10, PBEsol and the LDA: 12 values are off by a mean 0.2%, 0.3% and 1.2%, or with signs −0.2%, −0.3% and −1.2% (mark 0.5%). That passes.", "Undoped oxides' optical permittivity, which for the first method is PBEsol's on its structure, in r²SCAN+rVV10, PBEsol and the LDA: 7 values are off by a mean 15%, 16% and 15%, or with signs 15%, 16% and 15% (mark 10%). That misses.", "Undoped oxides' gaps, mostly optical ones, in HSE06, the dielectric-dependent hybrid, r²SCAN+rVV10, PBEsol and the LDA: 18 values are off by a mean 8%, 6%, 29%, 42% and 40%, or with signs −2.6%, 3.0%, −29%, −42% and −40% (mark 10%); 11 changes are off by 38%, 20%, 38%, 48% and 43% of their mean size (mark 50%); the sign is right in 10, 11, 10, 9 and 10 of 11 (mark 80%). That passes.", "Undoped rutile TiO₂ is much too soft here. Its permittivity in r²SCAN+rVV10 is about 270 along a and 440 along c, against a measured 90 and 167 at room temperature, and 115 and 251 at 4 K (Samara and Peercy). So it probably turns polar too readily with strain or dopants. In PBEsol even the stress-free crystal distorts, by its vibration at (½, ½, ¼), which the real one doesn't.", "A ferroelectric cell's permittivity is that of one frozen domain. So a dopant or strain that makes it more polar can lower it here, and yet raise it at room temperature, by bringing the Curie point nearer. No such permittivity has a check against measurements.", "A finer k-mesh moved a soft mode's force constant by up to 0.1 eV/Å² in rutile, anatase and SrTiO₃, which is about 3% of a permittivity of 100, and 30% of one of 1,000. Equivalent axes can differ by as much. Four cases were repeated whole on finer meshes, which moved their gaps by under 1%.", "In the first 63 repeats in Quantum ESPRESSO, with other potentials, PBEsol's 1/ε differed by a median 3%. Soft crystals differed more: KTaO₃'s permittivity was about 330 here and 2,500 there, and BaO's 109 and 75.", "A doped cell is one arrangement, and not an average over them. So the arrangement, and the cell's shape, can decide the sign of a change, and of a trend with the share.", "The learned potential slightly favours polar forms. Of the first 135 cells that were searched again from another seed, two ended lower, by 1 and 4 meV per formula unit. "], "doubts": ["Some of these results are doubtful; see the notes after them."], "static_permittivity_along_a_b_c": {"r²SCAN+rVV10": [66.5, 69.5, 70.2], "PBEsol": [66.0, 70.3, 75.6], "LDA": [60.8, 63.6, 64.1]}, "mean_static_permittivity": {"r²SCAN+rVV10": 68.7, "PBEsol": 70.6, "LDA": 62.8}, "principal_static_permittivities": {"r²SCAN+rVV10": [57.5, 72.7, 76.0], "PBEsol": [57.3, 76.4, 78.1], "LDA": [59.5, 62.3, 66.8]}, "optical_permittivity_along_a_b_c": {"PBEsol on the r²SCAN+rVV10 structure": [5.85, 5.98, 6.77], "PBEsol": [5.79, 5.92, 6.72], "LDA": [5.96, 6.07, 6.87]}, "along c (the most polarisable axis in PBEsol)": {"static_permittivity's_numerical_range": {"r²SCAN+rVV10": [68.3, 72.2], "PBEsol": [73.3, 78.0], "LDA": [62.7, 65.6]}, "permittivity_between_fields_of_±1_MV_per_cm": {"r²SCAN+rVV10": 70.1, "PBEsol": 75.6, "LDA": 63.8}, "polarisation_gained_in_each_field_uC_per_cm2": {"r²SCAN+rVV10": [6.34, 5.9], "PBEsol": [6.94, 6.27], "LDA": [5.71, 5.42]}, "energy_stored_in_each_field_J_per_cm3": {"r²SCAN+rVV10": [3.19, 2.9], "PBEsol": [3.53, 3.07], "LDA": [2.86, 2.68]}}, "soft_mode_along_a_b_c_per_cm": {"r²SCAN+rVV10": [82, 144, 134], "PBEsol": [81, 141, 130], "LDA": [96, 96, 136]}, "its_share_of_the_ions'_permittivity": {"r²SCAN+rVV10": [0.12, 0.17, 0.27], "PBEsol": [0.11, 0.17, 0.36], "LDA": [0.13, 0.12, 0.11]}, "the_cell's_lowest_and_highest_optical_vibration_per_cm": {"PBEsol": [79, 803]}, "gap_eV": {"r²SCAN+rVV10": 2.59, "PBEsol": 2.22, "LDA": 2.19, "HSE06": 3.79, "dielectric-dependent hybrid": 3.69}, "dielectric-dependent_hybrid's_share_of_exact_exchange": 0.161, "space_group": {"r²SCAN+rVV10": "P1, whose arrangement is itself polar", "PBEsol": "P1, whose arrangement is itself polar", "LDA": "P1, whose arrangement is itself polar"}, "a_b_c_A": {"r²SCAN+rVV10": [4.665, 4.645, 3.027], "PBEsol": [4.674, 4.659, 3.018], "LDA": [4.622, 4.601, 2.995]}, "angles_deg": {"r²SCAN+rVV10": [89.9, 89.8, 90.9], "PBEsol": [89.9, 89.8, 91.0], "LDA": [89.9, 89.8, 90.7]}, "volume_per_formula_unit_A3": {"r²SCAN+rVV10": 32.79, "PBEsol": 32.85, "LDA": 31.85}, "mean_polar_shift_of_Ti_along_a_b_c_A": {"r²SCAN+rVV10": [-0.023, 0.023, -0.069], "PBEsol": [-0.023, 0.023, -0.076], "LDA": [-0.026, 0.027, -0.069]}, "polarisation_of_the_ions'_shifts_by_formal_charges_uC_per_cm2": {"r²SCAN+rVV10": 14.9, "PBEsol": 15.8, "LDA": 15.7}, "what_explains_them_in_r²SCAN+rVV10": {"by_element": {"Ca": {"mean_bond_A": 2.195, "shortest_bond_A": 2.128, "coordination": 5.9, "largest_shift_A": 0.15, "mean_PBEsol_born_charge_along_a_b_c_e": [2.59, 2.64, 2.9]}, "Ti": {"mean_bond_A": 1.938, "shortest_bond_A": 1.775, "coordination": 5.4, "largest_shift_A": 0.25, "mean_PBEsol_born_charge_along_a_b_c_e": [5.49, 5.65, 6.63]}, "O": {"largest_shift_A": 0.33, "mean_PBEsol_born_charge_along_a_b_c_e": [-2.71, -2.8, -3.27]}, "F": {"largest_shift_A": 0.31, "mean_PBEsol_born_charge_along_a_b_c_e": [-1.58, -1.51, -1.75]}}, "framework's_bonds": {"ideal": 48, "lost": 0, "new": 0}, "valence_edge": {"over_the_mean_potential_at_the_oxygen_cores_eV": 122.57, "elements'_shares": {"O": 0.96}}, "conduction_edge": {"over_the_mean_potential_at_the_oxygen_cores_eV": 125.16, "elements'_shares": {"Ti": 0.94, "O": 0.05}}}, "changes": {"from": "rutile TiO₂, stress-free", "1000 over the mean static permittivity": {"r²SCAN+rVV10": 11.5, "PBEsol": 12.1, "LDA": 11.8, "methods_agree_on_the_sign": "yes"}, "the permittivity between fields of ±1 MV/cm along the most polarisable axis": {"r²SCAN+rVV10": -233.9, "PBEsol": -339.4, "LDA": -208.2, "methods_agree_on_the_sign": "yes"}, "the gap, in eV": {"r²SCAN+rVV10": 0.38, "PBEsol": 0.35, "LDA": 0.35, "HSE06": 0.39, "dielectric-dependent hybrid": 0.69, "methods_agree_on_the_sign": "yes"}}, "r²SCAN+rVV10_structure": {"cell_A": [[4.627, 4.606, 0.013], [4.704, -4.683, 0.003], [-4.675, 0.032, -6.061]], "fractional_positions": {"Ca": "0.3959 0.8816 0.7487", "Ti": "0.1246 0.6122 0.2527; 0.8796 0.4064 0.7658; 0.2278 0.2217 0.4864; 0.6236 0.1248 0.2797; 0.0297 0.0122 0.0033; 0.7561 0.7627 0.5039; 0.5050 0.4866 0.0139", "O": "0.3720 0.2065 0.7476; 0.0240 0.7310 0.4626; 0.4381 0.7193 0.4477; 0.1206 0.3172 0.2487; 0.1254 0.9328 0.2530; 0.1878 0.4964 0.9884; 0.8693 0.0644 0.7501; 0.8708 0.6868 0.7505; 0.5533 0.2558 0.5054; 0.9428 0.2549 0.5061; 0.6210 0.4150 0.2339; 0.3136 0.0150 0.0297; 0.6217 0.8211 0.2439; 0.7966 0.5000 0.9892", "F": "0.3666 0.5607 0.7455; 0.7341 0.0149 0.0432"}}, "notes_on_the_results": {"doubts": ["In PBEsol and the LDA the cell is polar, so its permittivity may be a frozen ferroelectric's, and far from that at room temperature."]}, "run_times": ["a search with the learned potential PET-MAD, 3 runs (24 atoms): 106 to 208 s each on 16 vCPUs (AMD EPYC, Intel Xeon).", "a search with the learned potential PET-MAD, 3 runs (24 atoms): 145 to 228 s each on 32 vCPUs (AMD EPYC, Intel Xeon).", "PBEsol relaxation in VASP, 23 runs (24 atoms): 63 to 780 s each on 16 vCPUs (AMD EPYC, Intel Xeon).", "PBEsol forces on displaced atoms in VASP, 15 runs (24 atoms): 581 to 1,824 s each on 16 vCPUs (AMD EPYC, Intel Xeon).", "r²SCAN+rVV10 relaxation in VASP, 5 runs (24 atoms): 355 to 1,293 s each on 16 vCPUs (AMD EPYC, Intel Xeon).", "PBEsol permittivity and Born charges by perturbation theory in VASP, 4 runs (24 atoms): 718 to 1,502 s each on 16 vCPUs (AMD EPYC, Intel Xeon).", "r²SCAN+rVV10 forces on displaced atoms in VASP, 8 runs (24 atoms): 782 to 1,512 s each on 16 vCPUs (AMD EPYC, Intel Xeon).", "LDA relaxation in VASP, 6 runs (24 atoms): 104 to 515 s each on 16 vCPUs (AMD EPYC, Intel Xeon).", "LDA forces on displaced atoms in VASP, 10 runs (24 atoms): 114 to 766 s each on 16 vCPUs (AMD EPYC, Intel Xeon).", "r²SCAN+rVV10 relaxation under constant forces in VASP, 2 runs (24 atoms): 1,310 to 1,374 s each on 16 vCPUs (AMD EPYC).", "r²SCAN+rVV10 levels on a fine mesh in VASP (24 atoms): 805 s on 16 vCPUs (AMD EPYC).", "PBEsol relaxation under constant forces in VASP, 2 runs (24 atoms): 235 to 396 s each on 16 vCPUs (AMD EPYC, Intel Xeon).", "PBEsol levels on a fine mesh in VASP, 4 runs (24 atoms): 177 to 373 s each on 16 vCPUs (AMD EPYC, Intel Xeon).", "LDA permittivity and Born charges by perturbation theory in VASP (24 atoms): 872 s on 16 vCPUs (AMD EPYC).", "LDA relaxation under constant forces in VASP, 2 runs (24 atoms): 247 to 249 s each on 16 vCPUs (AMD EPYC).", "LDA levels on a fine mesh in VASP (24 atoms): 271 s on 16 vCPUs (AMD EPYC).", "HSE06 single point in VASP, 3 runs (24 atoms): 635 to 930 s each on 32 vCPUs (AMD EPYC).", "dielectric-dependent hybrid single point in VASP (24 atoms): 559 s on 32 vCPUs (AMD EPYC)."]}